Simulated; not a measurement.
{"step": "Al(N(CH3)2)* → Al* + N(CH3)2*", "covered_by": "P*, 6 in the cell, or 5.9 a nm²", "face": "RhAl(110)", "about": "Part of a network of reactions for the thermal atomic layer deposition of RhAl on itself. The slab was cut from the crystal at rev-vdW-DF2's lattice (a = 2.990 Å), and is 6.4 Å thick, with its lowest 50% of atoms held and Al and Rh outermost. In rev-vdW-DF2 it had the lowest surface energy of 8 endings of 5 low-index faces that aren't polar, each in its smallest cell, at chemical potentials midway between those of the film's equilibria with its two neighbouring solids. In rev-vdW-DF2's tests of this slab with Cl, CO and an adatom, a finer k-mesh than the energies' moved an energy of adsorption by up to 0.04 eV (2.3%), a wider cell (where the site was the same) by 0.009 eV (0.5%), and more held layers by 0.06 eV (3.7%), where the percentages are of those energies' mean size.", "method": "Plane-wave PAW DFT in our DFT code. rev-vdW-DF2 made the structures and vibrations, from starts that learned potentials proposed, and r²SCAN+rVV10, optB88-vdW and RPBE are single points on those structures. optB88-vdW is close kin to rev-vdW-DF2, so their agreement shows little. RPBE has no dispersion, so it binds large fragments too weakly, to the slab and to each other. A star marks what is adsorbed. Energies are electronic, with no zero-point energy unless they say so. PET-MAD ran with D3 dispersion. The slab is Al32Rh32, with its lowest 32 atoms held, in a cell of 1.01 nm² by 25 Å, with a dipole correction. Its k-mesh is 2×2 shifted for structures and 3×3 for energies, which are extrapolated from a Gaussian smearing of 0.2 eV. Each energy had a search for lower electronic states. rev-vdW-DF2's also tested for a magnet, and the other methods have spin only where it found one. In a bond or a structure the slab's atoms are marked (s) and the layer's (l), and z is from the slab's highest atom under the layer alone. Atoms count as bonded within 1.22 times the sum of their covalent radii plus 0.1 Å, and hollows of different stacking aren't told apart. Wavenumbers are with the slab held still, so by the reduced mass the stretch of a bond to one of its atoms is too low, by up to about half where that atom is much the lighter. The layer is held still too, so the stretch of a heavy atom's bond to one of its light atoms can be several times too low. The layer serves as the surface. Its atoms stay near their places in the lowest arrangement found in which all touch the slab, and none of the slab's moves by over about 1.8 Å. Each energy is taken against that layer alone. Whatever the equation names is added to the whole layer. Whether such a layer would form, or last at a process's temperature, isn't tested here. Each reactant and product is at its lowest found, in a cell of its own with the whole layer.", "the_layer_alone_in_rev-vdW-DF2": {"copies_by_their_bonds": {"P to 1 Al and 1 Rh": 4, "P to 1 Al and 2 Rh": 2}, "contacts_of_bonding_length_between_copies": {"P–P": 5}}, "search": "The learned potential PET-MAD began 18 scans and 40 guesses with the bonds half made, and refined the lowest. DFT tried 2 of its lowest paths, and a lower one may exist. Moves between sites are taken to be faster than the step.", "known_errors": ["Against 15 barriers of small molecules on Ru, Rh, Ir and NiAl, derived from measurements (three are those of functionals that match molecular beams, one of them RPBE), the mean absolute error was 0.41 eV (46% of the mean size) in rev-vdW-DF2, 0.50 (55%) in r²SCAN+rVV10, 0.35 (39%) in optB88-vdW and 0.16 (18%) in RPBE. On average rev-vdW-DF2 put the 7 from the gas 0.56 eV (77%) too low, the 5 splittings on the surface 0.29 eV (31%) too low and the 3 recombinations 0.28 eV (22%) too high. In rev-vdW-DF2, 29 differences between them of over 0.2 eV (0.87 on average) were 58% off, and 86% had the right sign. So rev-vdW-DF2 missed our pass mark (0.2 eV and 25%, with differences under 50% off and 85% right in sign). RPBE met it. Trends between faces are barely tested. No measured case had a halogen, a precursor or a large ligand, or was on Mo or a silicide.", "In all 26 whole reactions that were checked against tabulated enthalpies (of metal halides, carbonyls and RuO₄), all four methods put the way from the gaseous precursor to the film too far uphill, by a mean 1.6 to 1.9 eV a molecule (47% to 57% of the mean size). Their spread doesn't show this error, and how it's shared among the steps is unknown.", "That check is of clean faces. Among spectators only two values were checked, water's binding among O on Ru and CO's barrier to burning among O on Rh (with 0.44 of a layer, against the measured 0.5), and the mean absolute error was 0.18 eV (20% of the mean size) in rev-vdW-DF2, 0.33 (37%) in r²SCAN+rVV10, 0.18 (21%) in optB88-vdW and 0.27 (30%) in RPBE. These are too few for a pass.", "A lower arrangement may exist. A fragment that is no step's reactant has seldom had such a start.", "Of 161 random states and tops on covered faces, a search twice as long from another seed found one lower by over 0.1 eV for 29 (18%), by 1.12 eV at most, and only a higher one for 25. It found one for 1 of the 2 that had none.", "In 14 random cases with no spin in the narrower cells, VASP's r²SCAN+rVV10 gave the saddles' heights over their two ends within 0.008 eV of this program's on average (1.0% of their mean size), and 0.04 eV at worst."], "outcome": "The top is a saddle that was converged on DFT's forces, with a negative curvature along its mode. DFT relaxations from its two sides gave the structures before and after it. Those could stop at 0.05 eV/Å, so either may be a shelf and no true minimum.", "top_above_the_reactants_eV": {"covered": {"rev-vdW-DF2": 1.36, "r²SCAN+rVV10": 1.38, "optB88-vdW": 1.48, "RPBE": 1.18, "range": "0.30 eV, 22% of their mean size (0.12 eV without RPBE)"}, "clean": {"rev-vdW-DF2": 1.16, "r²SCAN+rVV10": 1.26, "optB88-vdW": 1.18, "RPBE": 1.75}}, "top_above_the_products_eV": {"covered": {"rev-vdW-DF2": 0.39, "r²SCAN+rVV10": 0.31, "optB88-vdW": 0.44, "RPBE": 0.19, "range": "0.25 eV, 75% of their mean size (0.13 eV without RPBE)"}, "clean": {"rev-vdW-DF2": 0.35, "r²SCAN+rVV10": 0.39, "optB88-vdW": 0.34, "RPBE": 0.31}}, "reaction_energy_eV": {"covered": {"rev-vdW-DF2": 0.97, "r²SCAN+rVV10": 1.07, "optB88-vdW": 1.04, "RPBE": 0.99, "range": "0.10 eV, 10% of their mean size (0.10 eV without RPBE)", "signs": "agree"}, "clean": {"rev-vdW-DF2": 0.8, "r²SCAN+rVV10": 0.86, "optB88-vdW": 0.84, "RPBE": 1.44}}, "rise_of_the_top_from_the_clean_face_eV": {"rev-vdW-DF2": -0.24, "r²SCAN+rVV10": -0.4, "optB88-vdW": -0.22, "RPBE": -0.42, "range": "0.20 eV, 62% of their mean size (0.18 eV without RPBE)", "signs": "agree"}, "rates": {"about": "By transition-state theory, at kT/h over the highest in free energy of the top and the two sides, with no tunnelling, diffusion or count of equivalent paths. Where two fragments meet, a constant is per site, and is to be multiplied by both coverages. The adsorbate's atoms vibrate harmonically on a rigid slab, with imaginary modes and those under 50 cm⁻¹ raised to that, which understates the entropy of what is loosely bound. They leave out the layer's own vibrations and the entropy of its arrangements.", "°C": [200, 300, 400], "forward": {"rev-vdW-DF2_zero_point_change_to_the_top_eV": -0.04, "rev-vdW-DF2_prefactor_over_the_top_at_300_°C_per_s": "1.8e+13", "log10_rate_constant_per_s": {"rev-vdW-DF2": [-0.9, 1.6, 3.4], "r²SCAN+rVV10": [-1.1, 1.5, 3.3], "optB88-vdW": [-2.2, 0.5, 2.5], "RPBE": [1.0, 3.2, 4.8], "range": [3.2, 2.7, 2.3], "range_without_RPBE": [1.3, 1.1, 0.9]}}, "backward": {"rev-vdW-DF2_zero_point_change_to_the_top_eV": -0.03, "rev-vdW-DF2_prefactor_over_the_top_at_300_°C_per_s": "1.7e+13", "log10_rate_constant_per_s": {"rev-vdW-DF2": [9.3, 10.1, 10.6], "r²SCAN+rVV10": [10.2, 10.8, 11.2], "optB88-vdW": [8.8, 9.6, 10.2], "RPBE": [11.5, 11.9, 12.1], "range": [2.7, 2.3, 1.9], "range_without_RPBE": [1.4, 1.2, 1.0]}}}, "in_rev-vdW-DF2": {"apart": {"Al(N(CH3)2)*": "Al to 2 Al and 2 P and 2 Rh; N to 1 Al", "Al*": "Al to 2 Al and 3 P and 1 Rh", "N(CH3)2*": "N to 1 Al and 1 P"}, "along_the_path": {"before": {"eV_against_the_top_on_the_structures_mesh": -0.74, "parting_Al1–N6_Å": 1.97, "bonded": "Al to 2 Al and 2 P and 2 Rh; N to 1 P"}, "top": {"eV_against_the_top_on_the_structures_mesh": 0.0, "parting_Al1–N6_Å": 3.28, "bonded": "Al to 2 Al and 2 P and 2 Rh; N to 1 P"}, "after": {"eV_against_the_top_on_the_structures_mesh": -0.18, "parting_Al1–N6_Å": 4.75, "bonded": "Al to 2 Al and 2 P and 2 Rh; N to 1 P"}}, "at_the_top": {"bonds_to_the_slab_Å": {"Al1–P(l)": [2.38, 2.38], "Al1–Rh(s)": [2.49, 2.49], "Al1–Al(s)": [2.84, 2.96], "N6–P(l)": [1.75]}, "own_bonds_Å": {"C2–N6": 1.47, "N6–C7": 1.47}, "bader_charge_e": 1.11, "bader_charges_e": {"Al1": 1.66, "C2": 0.31, "N6": -1.3, "C7": 0.31}, "work_function_eV": {"the_layer_alone": 5.18, "with_it": 4.3}, "wavenumbers_cm-1": "14i 67 107 143 206 211 263 275 283 293 346 495 887 1015 1068 1112 1127 1208 1383 1402 1418 1433 1433 1450 2901 2903 2968 2971 3015 3016", "structure_Å": "Al1 0.00 0.00 1.83; C2 3.19 -0.75 3.64; H3 2.41 -0.17 4.17; H4 3.88 -1.17 4.39; H5 3.75 -0.07 2.98; N6 2.55 -1.80 2.84; C7 1.77 -2.75 3.64; H8 2.40 -3.27 4.39; H9 0.97 -2.21 4.17; H10 1.31 -3.51 2.98; Al(s) -1.76 1.25 -0.19; Al(s) 1.68 -1.19 -0.13; Rh(s) 0.88 1.27 -0.12; Rh(s) -0.90 -1.26 -0.12; P(l) -2.16 -0.94 2.14; P(l) 0.17 2.35 2.14; P(l) 3.53 -2.50 1.58"}}, "doubts": ["Some of these results are doubtful; see the notes after them."], "notes_on_the_results": {"doubts": ["Al(N(CH3)2)* moves an atom of the slab or the layer by 0.96 Å, so it doesn't simply lie on the face as that was cut.", "Al* moves distant atoms of the slab or the layer by up to 0.79 Å, so its energy may include a change of the face itself.", "N(CH3)2* moves an atom of the slab or the layer by 0.96 Å, so it doesn't simply lie on the face as that was cut.", "The top moves distant atoms of the slab or the layer by up to 0.52 Å, so its energy may include a change of the face itself."]}, "run_times": ["a search for a fragment's layers with the learned potential PET-MAD (82 atoms): 1,605 s on 16 vCPUs (AMD EPYC).", "anneals by molecular dynamics, and relaxations with a learned potential, and not DFT (70 atoms): 127 s on one shared H100.", "relaxations with a learned potential, and not DFT (70 atoms): 1 s on one shared H100.", "rev-vdW-DF2 relaxation of a slab in our DFT code, 5 runs (70 atoms): 47 to 68 s each on 16 vCPUs (AMD EPYC).", "rev-vdW-DF2 single point on a slab in our DFT code, with a search for lower electronic states, 4 runs (70 to 80 atoms): 26 to 214 s each on 16 vCPUs (AMD EPYC).", "a search for a fragment's poses with the learned potential PET-MAD (80 atoms): 592 s on 16 vCPUs (Intel Xeon).", "a search for a step's saddles with the learned potential PET-MAD (80 atoms): 974 s on 16 vCPUs (AMD EPYC).", "rev-vdW-DF2 search for a saddle and its ends in our DFT code, with the learned potential PET-MAD choosing the steps (80 atoms): 401 s on 16 vCPUs (AMD EPYC).", "r²SCAN+rVV10 single point on a slab in our DFT code, with a search for lower electronic states, 2 runs (70 to 80 atoms): 92 to 212 s each on 16 vCPUs (AMD EPYC, Intel Xeon).", "optB88-vdW single point on a slab in our DFT code, with a search for lower electronic states, 2 runs (70 to 80 atoms): 36 to 43 s each on 16 vCPUs (AMD EPYC, Intel Xeon).", "RPBE single point on a slab in our DFT code, with a search for lower electronic states, 2 runs (70 to 80 atoms): 55 to 61 s each on 16 vCPUs (Intel Xeon).", "rev-vdW-DF2 force constants of an adsorbate by finite differences in our DFT code, 2 runs (80 atoms): 336 to 677 s each on 16 vCPUs (AMD EPYC, Intel Xeon)."]}